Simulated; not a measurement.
{"formula": "C3HF6KO4S2", "space_group": "C2/c", "property": "band gap", "method": {"name": "HSE06, without phonons or spin–orbit coupling, but for the values that name the coupling", "program": "dft"}, "notes": ["Coordinates of k are in the reciprocal axes of the conventional cell."], "caution": "The crystal's structure or ground state is in some doubt; see the notes after the results.", "values": {"band_gap_eV": 6.58, "gap_type": "indirect", "valence_top_at": "zone-boundary point k = (0.5, 0.5, −0.5)", "conduction_bottom_at": "zone-boundary point k = (1, 0, 0)", "least_direct_gap_eV": 6.65, "least_direct_gap_at": "zone-boundary point k = (1, 0, 0)", "band_gap_with_spin_orbit_eV": 6.58}, "structure": {"cell": {"a": 24.645, "b": 5.104, "c": 15.956, "beta": 118.09}, "sites": [["K", "8f", 0.0309, 0.0026, 0.3934], ["H", "8f", 0.1108, 0.2015, 0.705], ["C", "8f", 0.097, 0.405, 0.694], ["C", "8f", 0.1664, 0.2811, 0.1233], ["C", "8f", 0.1778, 0.4252, 0.3811], ["O", "8f", 0.0502, 0.2375, 0.0622], ["O", "8f", 0.0769, 0.1708, 0.2649], ["O", "8f", 0.0685, 0.3991, 0.8301], ["O", "8f", 0.0906, 0.3432, 0.5328], ["S", "8f", 0.0935, 0.4533, 0.0974], ["S", "8f", 0.0963, 0.4422, 0.2857], ["F", "8f", 0.1618, 0.1945, 0.0409], ["F", "8f", 0.1804, 0.3036, 0.4568], ["F", "8f", 0.1754, 0.0751, 0.1797], ["F", "8f", 0.2123, 0.2954, 0.3515], ["F", "8f", 0.1998, 0.3323, 0.9051], ["F", "8f", 0.2143, 0.4408, 0.1639]], "relaxed_in": "r²SCAN+rVV10", "starting_structure": "a measured one from the Crystallography Open Database"}, "ground_state": {"method": "r²SCAN+rVV10", "program": "dft", "energy_above_hull_meV_per_atom": 313, "band_gap_eV": 5.62, "magnetic_order": "none"}, "notes_on_the_results": {"notes": ["Spin–orbit coupling doesn't change the gap in r²SCAN on this structure, and so is taken not to change HSE06's.", "The remaining notes are on the crystal's structure and ground state.", "The crystal's relaxation moved far from the starting structure.", "Its volume ends 7% smaller than in the measured structure from which it began. The calculation leaves out thermal and zero-point expansion."], "on_the_method": {"known_error": "In our tests on 19 crystals other than halides to which it gave over 6 eV, HSE06 missed the measured gap, mostly an edge of absorption, by 0.65 eV on average, and was usually too narrow."}}, "run_times": {"this_property": ["HSE06 single point with band energies (68 atoms, 12 k-points, bands at 3 k-points): 46 s on 32 vCPUs (AMD EPYC).", "r²SCAN single point, 2 runs (68 atoms): 10 s (12 k-points) and 15 s (54 k-points) on 16 vCPUs (AMD EPYC).", "r²SCAN single point with band energies, 3 runs (68 atoms, 12 k-points): from 18 s (bands at 11 k-points) to 48 s (bands at 61 k-points) on 16 vCPUs (AMD EPYC), summing to 95 s.", "r²SCAN+SOC single point with band energies (68 atoms, 12 k-points, with a search for the band edges over many further k-points): 56 s on 16 vCPUs (AMD EPYC).", "Together these used 71 vCPU-minutes.", "Of these, the runs added for a study of the band edges with spin–orbit coupling (methods run: r²SCAN, r²SCAN+SOC) used 47 vCPU-minutes.", "A calculation may also rest on runs that weren't added for it."]}}